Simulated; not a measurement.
{"material": "amorphous Zr₄₇Al₃₁Hf₁₁Y₁₁ oxide", "nominal_atomic_percent": {"Al": 11.11, "Hf": 3.94, "O": 64.16, "Y": 3.94, "Zr": 16.85}, "how_its_cells_were_made": "The learned potential PET-MAD-S 1.6 cooled 6 melts of about 101 atoms (starting temperature 3400 to 4400 K) at 75 to 96 K/ps, with its pressure corrected to DFT's, to 45% of their starting temperature, and then to 300 K in a few ps. VASP, in r²SCAN+rVV10 without spin, then relaxed each glass's atoms and volume at 0 K. Springs kept the hot anions from pairing. So fast a quench leaves more disorder than a real glass has, and the composition may really crystallise or unmix.", "cells": 6, "density": {"method": "The volume that VASP's r²SCAN+rVV10 gave after the learned potential's quench.", "known_error": "It was 4% from the measured density (root mean square) in 45 oxide glasses and dense films.", "g_per_cm3": 5.37}, "thermal_conductivity": {"method": "Calculated by the harmonic theory of Allen and Feldman, in r²SCAN+rVV10 without spin, by our plane-wave PAW DFT code. That relaxed each cell's atoms again at its volume, to 0.003 eV/Å, and found its force constants by perturbation theory, at 500 eV and Γ. They were interpolated to 4×4×4 wavevectors, with the long-ranged forces of the Born charges. A mode's diffusivity sums its couplings to the others by the heat flux, and we gave that sum's delta function a Gaussian's standard deviation of 1.2 meV, which is four spacings of the lower half of the modes. The modes have Bose–Einstein statistics, and the structure is frozen at every temperature. Anharmonicity, the long free paths of sound waves, any electrons' heat and a film's interfaces are left out.", "known_error": "It usually reads low, and it failed its check on films. For about 55 bulk oxide glasses at room temperature, it gave a median 0.8 of the measured value, and 0.65 to 1.1 for eight in ten. About a quarter of those were measured as diffusivities, which we multiplied by our own heat capacities. For 19 oxide and nitride films the median was 0.8 too, but that range was 0.5 to 1.6, and it predicted the changes between one laboratory's films no better than assuming none. In–Zn and In–Ga–Zn oxides read 0.45 to 0.75, and no oxide of Hf or Zr could be checked. Other temperatures are nearly unchecked, and the cold values can be much lower still, as Si₃N₄'s was at 100 K.", "numerical_tests": "In tests on three to fourteen oxide cells each, other k-points, a higher cutoff or HSE06 moved the value at 300 K by under 2%. Twice the atoms moved Al₂O₃'s by 2%, and SiO₂'s by −1 ± 8%. VASP's force constants, with our own sum, agreed within 3% in two cells.", "at_300_k_w_per_m_k": 0.976, "its_standard_error_over_the_cells": 0.02, "by_cell_at_300_k_w_per_m_k": {"1": 0.908, "2": 0.916, "3": 0.989, "4": 0.971, "5": 1.01, "6": 1.06}, "thermal_diffusivity_at_300_k_mm2_per_s": 0.39, "by_temperature_w_per_m_k": {"100 K": 0.441, "150 K": 0.641, "200 K": 0.79, "250 K": 0.898, "300 K": 0.976, "400 K": 1.07, "500 K": 1.13, "600 K": 1.16}}, "minimum_thermal_conductivity": {"method": "Cahill and Pohl's formula, for comparison, with the speeds of sound from Voigt's averages of VASP's r²SCAN+rVV10 elastic constants. For those a learned potential proposed how the ions follow a strain.", "known_error": "For about 75 oxides and nitrides, the value at 300 K was a median 1.0 times the measured one, and 0.7 to 1.6 for eight in ten. Such cells' Young's moduli average about a fifth under the measured ones, so the speeds are probably a tenth low.", "longitudinal_and_transverse_speeds_km_per_s": [5.98, 3.17], "at_300_k_w_per_m_k": 1.1, "at_high_temperature_w_per_m_k": 1.3}, "thermodynamics": {"method": "Our harmonic sums over the same r²SCAN+rVV10 modes of our DFT code, at constant volume.", "known_error": "They weren't checked against measurements. They leave out anharmonicity, expansion, the glass transition and the configurational entropy.", "heat_capacity_j_per_g_k": {"100 K": 0.171, "150 K": 0.274, "200 K": 0.356, "250 K": 0.419, "300 K": 0.466, "400 K": 0.526, "500 K": 0.56, "600 K": 0.582}, "vibrational_entropy_at_300_k_j_per_k_and_mole_of_atoms": 17.7, "zero_point_energy_mev_per_atom": 73.5}, "vibrations": {"method": "Our sums over the same harmonic r²SCAN+rVV10 modes and Allen–Feldman diffusivities of our DFT code, with the cells pooled. A participation ratio is 1 where all atoms share a mode's energy equally.", "known_error": "They weren't checked against measurements. In four cells of various glasses, VASP's wavenumbers agreed within about 5 cm⁻¹ (root mean square). So small a cell describes the lowest band poorly, and overstates a localised mode's participation ratio.", "columns": ["per cent of the modes", "their mean diffusivity in mm²/s", "per cent of the conductivity at 300 K", "their mean participation ratio at Γ", "per cent of the infrared intensity at Γ, by the Born charges of every cell"], "by_wavenumber_per_cm": {"0 to 50": [1.0, 1.176, 4.1, 0.15, 0.1], "50 to 100": [5.0, 0.619, 10.8, 0.21, 0.9], "100 to 150": [7.7, 0.482, 12.7, 0.27, 1.5], "150 to 200": [8.4, 0.44, 12.2, 0.35, 3.5], "200 to 250": [8.5, 0.411, 11.1, 0.42, 6.6], "250 to 300": [8.4, 0.364, 9.3, 0.44, 8.7], "300 to 350": [7.6, 0.339, 7.4, 0.44, 9.6], "350 to 400": [7.6, 0.333, 6.9, 0.42, 11.4], "400 to 450": [7.5, 0.329, 6.2, 0.39, 11.1], "450 to 500": [7.1, 0.318, 5.2, 0.39, 10.1], "500 to 550": [6.4, 0.296, 4.0, 0.35, 10.0], "550 to 600": [5.3, 0.295, 3.0, 0.33, 7.5], "600 to 650": [4.1, 0.291, 2.1, 0.3, 3.7], "650 to 700": [4.2, 0.285, 1.9, 0.28, 4.5], "700 to 750": [3.7, 0.264, 1.4, 0.24, 3.4], "750 to 800": [3.4, 0.232, 1.0, 0.18, 3.1], "800 to 850": [2.3, 0.216, 0.5, 0.14, 2.6], "850 to 900": [1.3, 0.16, 0.2, 0.09, 1.1], "900 to 950": [0.4, 0.051, 0.0, 0.03, 0.4], "950 to 1000": [0.1, 0.168, 0.0, 0.04, 0.3]}}, "dielectric_response": {"method": "Perturbation theory in r²SCAN+rVV10 by our DFT code, on a shifted 2×2×2 mesh, with the ions' part from the harmonic modes at Γ. One soft mode can dominate that part in a cell, so these are medians over every cell.", "known_error": "These weren't themselves checked against measurements. In 356 oxide cells both constants were a median 2% above those of a method in VASP, whose static constant erred by about 25% against measured oxides. That one was 1.6 to 1.8 times too high for five of nine films with much La or Zr, and only 0.4 to 0.6 of the four highest measured constants, those of Nb₂O₅, SrTa₂O₆, LaLuO₃ and a bismuth borate.", "electronic_dielectric_constant": 4.12, "static_dielectric_constant": 19.6, "mean_born_charges_e": {"Al": 2.97, "Hf": 4.89, "O": -2.35, "Y": 3.89, "Zr": 4.93}}, "run_times": ["r²SCAN+rVV10 relaxation, perturbation theory with a field and Allen–Feldman sums in our DFT code, 6 runs (98 to 103 atoms): 533 to 566 s each on 16 vCPUs (AMD EPYC)."]}